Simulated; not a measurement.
{"series": "Core levels after adsorption of light diatomic gases on Ir(111), with a quarter layer of O in fcc hollows (2×2)", "what_changes": "the molecule", "about": "These values are gathered from the members' own records, and the series may have further members that aren't given here. A pair of members is compared in the methods that have both. The methods disagree on it if two put it in opposite orders, each by more than any stated margin, and it's otherwise too close to tell if one is within that margin. Signs are counted likewise. A percentage is null where the mean size is within the margin. Agreement between methods doesn't show that they're right.", "quantities": [{"quantity": "N 1s binding energy from the Fermi level, in eV", "methods_and_checks": ["Plane-wave PAW DFT in VASP 6.6.1, as the difference of total energies with and without a core hole, corrected on a surface for the hole's periodic images. Each functional takes the same structure, which r²SCAN+rVV10 in our DFT code relaxed, mostly from a learned potential's proposal. Each element's binding energies are tied to one measured line, so the functionals' agreement on their size shows little, and it's their changes between members that test them. The runs have a frozen core, and on our test molecules r²SCAN's 2p shifts of Al, Si, P and S were on average 6 to 7% larger than all-electron PySCF's, by up to 0.6 eV, and some metals' were off by as large a share or more. A small shift whose initial- and final-state parts nearly cancel can be off by a larger one. A member with unlike atoms of an element gives the sort that its note names. Unless the quantity names an element, that atom can be of another element from one member to the next, as the one that binds comes first. Outside metals each face has its own zero, its vacuum level, so a change of binding energy between faces includes that of their potentials, and spectra wouldn't show it as it stands. Members can differ in their site and coverage, and their own records have the known errors."], "members": [{"member": "N2", "note": "1s of N in N2, bonded to N, and to Ir of the surface", "r²SCAN": 400.61, "RPBE": 400.39, "PBEsol": 400.57}, {"member": "NO", "note": "1s of N in NO, bonded to O, and to Ir of the surface", "r²SCAN": 400.82, "RPBE": 400.63, "PBEsol": 400.85}], "agreement": {"margin": 0.1, "all methods": {"on_each_member's_sign": {"agree": 2, "disagree": 0}, "on_each_pair's_order": {"agree": 1, "disagree": 0}}, "RPBE against r²SCAN": {"on_each_member's_sign": {"agree": 2, "disagree": 0}, "on_each_pair's_order": {"agree": 1, "disagree": 0}, "mean_difference": -0.205, "mean_absolute_difference_as_percent_of_the_mean_size": 0.1, "mean_absolute_difference_in_changes_between_members_as_percent_of_their_mean_size": 14.3}, "PBEsol against r²SCAN": {"on_each_member's_sign": {"agree": 2, "disagree": 0}, "on_each_pair's_order": {"agree": 1, "disagree": 0}, "mean_difference": -0.005, "mean_absolute_difference_as_percent_of_the_mean_size": 0.0, "mean_absolute_difference_in_changes_between_members_as_percent_of_their_mean_size": 33.3}}}, {"quantity": "shift of the named atom's line from the free molecule's, in eV", "methods_and_checks": ["Plane-wave PAW DFT in VASP 6.6.1, as the difference of total energies with and without a core hole, corrected on a surface for the hole's periodic images. Each functional takes the same structure, which r²SCAN+rVV10 in our DFT code relaxed, mostly from a learned potential's proposal. Each element's binding energies are tied to one measured line, so the functionals' agreement on their size shows little, and it's their changes between members that test them. The runs have a frozen core, and on our test molecules r²SCAN's 2p shifts of Al, Si, P and S were on average 6 to 7% larger than all-electron PySCF's, by up to 0.6 eV, and some metals' were off by as large a share or more. A small shift whose initial- and final-state parts nearly cancel can be off by a larger one. A member with unlike atoms of an element gives the sort that its note names. Unless the quantity names an element, that atom can be of another element from one member to the next, as the one that binds comes first. Outside metals each face has its own zero, its vacuum level, so a change of binding energy between faces includes that of their potentials, and spectra wouldn't show it as it stands. Members can differ in their site and coverage, and their own records have the known errors."], "members": [{"member": "N2", "note": "1s of N in N2, bonded to N, and to Ir of the surface; counted from free N2's N bonded to N", "r²SCAN": -3.56, "RPBE": -3.81, "PBEsol": -3.58}, {"member": "CO", "note": "1s of C in CO, bonded to O, and to Ir of the surface; counted from free CO's C bonded to O", "r²SCAN": -4.55, "RPBE": -4.75, "PBEsol": -4.56}], "agreement": {"margin": 0.1, "all methods": {"on_each_member's_sign": {"agree": 2, "disagree": 0}, "on_each_pair's_order": {"agree": 1, "disagree": 0}}, "RPBE against r²SCAN": {"on_each_member's_sign": {"agree": 2, "disagree": 0}, "on_each_pair's_order": {"agree": 1, "disagree": 0}, "mean_difference": -0.225, "mean_absolute_difference_as_percent_of_the_mean_size": 5.5, "mean_absolute_difference_in_changes_between_members_as_percent_of_their_mean_size": 5.1}, "PBEsol against r²SCAN": {"on_each_member's_sign": {"agree": 2, "disagree": 0}, "on_each_pair's_order": {"agree": 1, "disagree": 0}, "mean_difference": -0.015, "mean_absolute_difference_as_percent_of_the_mean_size": 0.4, "mean_absolute_difference_in_changes_between_members_as_percent_of_their_mean_size": 1.0}}}, {"quantity": "shift from the substrate's own line, of a surface atom that the species has changed, in eV", "methods_and_checks": ["Plane-wave PAW DFT in VASP 6.6.1, as the difference of total energies with and without a core hole, corrected on a surface for the hole's periodic images. Each functional takes the same structure, which r²SCAN+rVV10 in our DFT code relaxed, mostly from a learned potential's proposal. Each element's binding energies are tied to one measured line, so the functionals' agreement on their size shows little, and it's their changes between members that test them. The runs have a frozen core, and on our test molecules r²SCAN's 2p shifts of Al, Si, P and S were on average 6 to 7% larger than all-electron PySCF's, by up to 0.6 eV, and some metals' were off by as large a share or more. A small shift whose initial- and final-state parts nearly cancel can be off by a larger one. A member with unlike atoms of an element gives the sort that its note names. Unless the quantity names an element, that atom can be of another element from one member to the next, as the one that binds comes first. Outside metals each face has its own zero, its vacuum level, so a change of binding energy between faces includes that of their potentials, and spectra wouldn't show it as it stands. Members can differ in their site and coverage, and their own records have the known errors."], "members": [{"member": "N2", "note": "4f7/2 of surface Ir bonded to 9 Ir, and to N of the species", "r²SCAN": -0.03, "RPBE": -0.03, "PBEsol": -0.03}, {"member": "CO", "note": "4f7/2 of surface Ir bonded to 9 Ir, and to C of the species", "r²SCAN": 0.16, "RPBE": 0.13, "PBEsol": 0.11}, {"member": "NO", "note": "4f7/2 of surface Ir bonded to 9 Ir, and to N of the species", "r²SCAN": 0.84, "RPBE": 0.78, "PBEsol": 0.77}, {"member": "O2", "note": "4f7/2 of surface Ir bonded to 9 Ir, and to O of the species", "r²SCAN": -0.22, "RPBE": -0.21, "PBEsol": -0.19}], "agreement": {"margin": 0.1, "all methods": {"on_each_member's_sign": {"agree": 3, "disagree": 0, "too_close_to_tell": 1}, "on_each_pair's_order": {"agree": 6, "disagree": 0}}, "RPBE against r²SCAN": {"on_each_member's_sign": {"agree": 3, "disagree": 0, "too_close_to_tell": 1}, "on_each_pair's_order": {"agree": 6, "disagree": 0}, "mean_difference": -0.02, "mean_absolute_difference_as_percent_of_the_mean_size": 8.0, "mean_absolute_difference_in_changes_between_members_as_percent_of_their_mean_size": 7.1}, "PBEsol against r²SCAN": {"on_each_member's_sign": {"agree": 3, "disagree": 0, "too_close_to_tell": 1}, "on_each_pair's_order": {"agree": 6, "disagree": 0}, "mean_difference": -0.0225, "mean_absolute_difference_as_percent_of_the_mean_size": 12.0, "mean_absolute_difference_in_changes_between_members_as_percent_of_their_mean_size": 10.4}}}, {"quantity": "O 1s binding energy from the Fermi level, in eV", "methods_and_checks": ["Plane-wave PAW DFT in VASP 6.6.1, as the difference of total energies with and without a core hole, corrected on a surface for the hole's periodic images. Each functional takes the same structure, which r²SCAN+rVV10 in our DFT code relaxed, mostly from a learned potential's proposal. Each element's binding energies are tied to one measured line, so the functionals' agreement on their size shows little, and it's their changes between members that test them. The runs have a frozen core, and on our test molecules r²SCAN's 2p shifts of Al, Si, P and S were on average 6 to 7% larger than all-electron PySCF's, by up to 0.6 eV, and some metals' were off by as large a share or more. A small shift whose initial- and final-state parts nearly cancel can be off by a larger one. A member with unlike atoms of an element gives the sort that its note names. Unless the quantity names an element, that atom can be of another element from one member to the next, as the one that binds comes first. Outside metals each face has its own zero, its vacuum level, so a change of binding energy between faces includes that of their potentials, and spectra wouldn't show it as it stands. Members can differ in their site and coverage, and their own records have the known errors."], "members": [{"member": "CO", "note": "1s of O in CO, bonded to C", "r²SCAN": 532.1, "RPBE": 532.08, "PBEsol": 532.15}, {"member": "NO", "note": "1s of O in NO, bonded to N", "r²SCAN": 532.77, "RPBE": 532.74, "PBEsol": 532.85}, {"member": "O2", "note": "1s of O in O2, bonded to O, and to 2 Ir of the surface", "r²SCAN": 531.25, "RPBE": 531.37, "PBEsol": 531.58}], "agreement": {"margin": 0.1, "all methods": {"on_each_member's_sign": {"agree": 3, "disagree": 0}, "on_each_pair's_order": {"agree": 3, "disagree": 0}}, "RPBE against r²SCAN": {"on_each_member's_sign": {"agree": 3, "disagree": 0}, "on_each_pair's_order": {"agree": 3, "disagree": 0}, "mean_difference": 0.0233, "mean_absolute_difference_as_percent_of_the_mean_size": 0.0, "mean_absolute_difference_in_changes_between_members_as_percent_of_their_mean_size": 9.9}, "PBEsol against r²SCAN": {"on_each_member's_sign": {"agree": 3, "disagree": 0}, "on_each_pair's_order": {"agree": 3, "disagree": 0}, "mean_difference": 0.153, "mean_absolute_difference_as_percent_of_the_mean_size": 0.0, "mean_absolute_difference_in_changes_between_members_as_percent_of_their_mean_size": 18.4}}}]}